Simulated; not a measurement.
{"formula": "NaTlPb2Cl8", "space_group": "P2/m", "property": "relaxed structure and formation energy", "method": {"name": "r²SCAN+rVV10", "program": "dft"}, "notes": ["A learned potential took the relaxation's first steps, and DFT finished it. No distortion of lower symmetry was looked for, except any that an order of spins or orbitals brings, so the crystal may be unstable against one.", "The values with spin–orbit coupling rest on a further run, with no atom moved. All the others leave it out. In our tests on four compounds of Pb, formation energies lay 0.12 eV per atom below measured enthalpies on average without the coupling, and 0.03 below with it.", "The hull is built from a list of measured and predicted phases of these elements, in the same method. Most of those were relaxed by a learned potential and then loosely by DFT, which in a few left the potential's cell as it was.", "Without spin–orbit coupling, which lowers free atoms of Tl, Pb, Bi and Po, the cohesive energy is too high.", "A label such as Cl1 counts that element's sites, in the structure's order.", "The formation energy is relative to bcc Na, hcp Tl, fcc Pb and Cl₂ molecules.", "Our list of phases has no other structure of this formula, so none was compared.", "The gap of a halide in r²SCAN+rVV10 is typically 25 to 35% too narrow, by our tests."], "structure": {"cell": {"a": 6.307, "b": 8.327, "c": 6.597, "beta": 90.32}, "sites": [["Na", "1a", 0, 0, 0], ["Tl", "1b", 0, 0.5, 0], ["Pb", "2l", 0.5, 0.2476, 0.5], ["Cl", "2m", 0.2537, 0, 0.6582], ["Cl", "2n", 0.2204, 0.5, 0.6658], ["Cl", "4o", 0.2375, 0.2677, 0.1386]], "relaxed_in": "r²SCAN+rVV10", "before_relaxation": {"source": "a calculated one from the Alexandria database", "space_group": "P2/m", "cell": {"a": 6.452, "b": 8.539, "c": 6.732, "beta": 90.54}, "sites": [["Na", "1a", 0, 0, 0], ["Tl", "1b", 0, 0.5, 0], ["Pb", "2l", 0.5, 0.2473, 0.5], ["Cl", "2m", 0.2712, 0, 0.6663], ["Cl", "2n", 0.2366, 0.5, 0.6775], ["Cl", "4o", 0.225, 0.269, 0.1505]]}}, "values": {"formation_energy_eV_per_atom": -1.353, "energy_above_hull_meV_per_atom": 50, "cohesive_energy_eV_per_atom": 3.04, "band_gap_eV": 1.69, "gap_is_direct": false, "least_direct_gap_eV": 1.8, "density_g_per_cm3": 4.43, "volume_Å3_per_atom": 28.87, "magnetic_order": "none", "formation_energy_with_spin_orbit_eV_per_atom": -1.293, "band_gap_with_spin_orbit_eV": 1.66, "least_direct_gap_with_spin_orbit_eV": 1.76, "dimensions_of_bonding": 3, "is_polar": false, "nearest_neighbours_Å": {"Tl–Cl": 2.61, "Na–Cl": 2.77, "Pb–Cl": 2.79}, "neighbours": {"Na": "6 Cl (2 at 2.77 and 4 at 2.83 Å) [NaCl₆ octahedron, angles 76 to 104°]", "Tl": "6 Cl at 2.61 Å [TlCl₆ octahedron, angles 84 to 96°]", "Pb": "6 Cl (2 at 2.79, 2 at 2.90 and 2 at 2.96 Å) [PbCl₆ octahedron, angles 85 to 93°]", "Cl1": "1 Na at 2.77 Å and 2 Pb at 2.79 Å", "Cl2": "1 Tl at 2.61 Å and 2 Pb at 2.96 Å", "Cl3": "1 Tl at 2.61 Å, 1 Na at 2.83 Å and 1 Pb at 2.90 Å"}, "lowest_mixture_of_other_formulas": [{"formula": "PbCl2", "space_group": "Pnma", "share_of_atoms": 0.5, "formation_energy_eV_per_atom": -1.464, "structure_is_from": "the Materials Project"}, {"formula": "Na3TlCl6", "space_group": "P-31c", "share_of_atoms": 0.278, "formation_energy_eV_per_atom": -1.665, "structure_is_by_analogy": true}, {"formula": "TlCl3", "space_group": "C2/m", "share_of_atoms": 0.222, "formation_energy_eV_per_atom": -0.939, "structure_is_from": "the Materials Project"}], "energy_above_that_mixture_meV_per_atom": 50}, "notes_on_the_results": {"notes": ["Through its 6 Cl, Na shares edges with 2 Tl, and corners with 8 Pb. Through its 6 Cl, Tl shares edges with 2 Na, and corners with 8 Pb. Through its 6 Cl, Pb shares edges with 2 Pb, and corners with 4 Na and 4 Tl.", "No moments survive from a start with parallel spins.", "The band gap is indirect, from the zone-boundary point k = (0.5, 0, 0) to a point near k = (0.33, 0, 0.33). The least direct gap lies at the zone-boundary point k = (0.5, 0, 0). Here k is in the reciprocal axes of the conventional cell."], "on_the_method": {"known_error": "On compounds with a large volume per atom in our tests, it missed measured formation enthalpies by 0.06 eV per atom and volumes by 1.7% on average. Its competing phases and elements may have used any of our builds. Put on one zero, their energies agreed within 0.13 meV per atom in nine of ten, but about one magnetic run in fifty ended in another state."}}, "run_times": {"relaxation_and_ground_state": ["The learned potential PET-MAD, first guess at the structure, which DFT may not use (12 atoms): 10 s on 4 vCPUs (AMD EPYC).", "r²SCAN+rVV10 single point, 2 runs (12 atoms): 10 s (24 k-points) and 23 s (36 k-points, spin-polarised) on 4 vCPUs (Intel Xeon).", "r²SCAN+rVV10 single point (12 atoms, 108 k-points): 4 s on 16 vCPUs (AMD EPYC).", "r²SCAN+rVV10 relaxation (12 atoms, 36 k-points, 6 steps): 13 s on 16 vCPUs (Intel Xeon).", "r²SCAN+rVV10 single point with band energies, 2 runs (12 atoms, 36 k-points): 14 s (bands at 90 k-points) and 14 s (bands at 42 k-points) on 16 vCPUs (Intel Xeon).", "r²SCAN+rVV10 single point with band energies (12 atoms, 36 k-points, bands at 10 k-points): 15 s on 4 vCPUs (Intel Xeon).", "r²SCAN+rVV10+SOC single point with band energies (12 atoms, 24 k-points, bands at 13 k-points): 19 s on 16 vCPUs (Intel Xeon).", "Together these used 21 vCPU-minutes."]}}